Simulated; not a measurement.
{"formula": "Ba12Ga3O4", "space_group": "Im-3", "property": "surface energy and work function", "of": {"face": "(1 0 0)", "terminations": ["2 Ba, with 2 Ba at 0.10 Å and 4 O at 0.34 Å beneath it as cut", "Ba4Ga3, with 2 Ba at 2.36 Å beneath it as cut"]}, "method": {"name": "r²SCAN+rVV10 on a slab", "program": "dft", "known_error": "In our r²SCAN tests, work functions were 0.2 eV too low on average and up to 0.7 (37 faces of 16 crystals), and five elements' mean surface energies within 21% of measurement; compounds' are untested."}, "notes": ["The surface stress is rough: in our test on one face of a metal, it went from 0.8 to 1.9 N/m with the mesh and the thickness.", "The cut breaks 6.8 Ba–Ga (3.41 to 3.78 Å) and 3.4 Ba–O (2.74 Å) bonds per nm², besides 3.4 Ba–Ga (4.25 Å) contacts, for the two new faces together.", "The slab's two sides differ, so its energy and stress are their means, and any pair of numbers is in the order of the terminations.", "The slab is bare and stoichiometric. A learned potential (PET-OMat) chose its cut and starting positions, from which r²SCAN+rVV10 relaxed it, with its middle held. A reconstruction may have been missed, and no other thickness was tried."], "values": {"mean_surface_energy_J_per_m2": 0.55, "work_function_eV": [2.46, 2.51], "mean_tensile_surface_stress_averaged_over_directions_N_per_m": 0.7, "outer_atoms_move_out_from_slab_middle_A": [{"Ba": 0.07}, {"Ba": 0.06, "Ga": {"least": -0.62, "greatest": -0.29}}]}, "structure": {"cell": {"a": 10.826}, "sites": [["Ba", "24g", 0, 0.2271, 0.2819], ["Ga", "6b", 0, 0.5, 0.5], ["O", "8c", 0.25, 0.25, 0.25]], "relaxed_in": "r²SCAN+rVV10", "starting_structure": "a calculated one from the Alexandria database", "slab": {"atoms": 38, "thickness_A": 10.8, "surface_cell": {"a": 10.83, "b": 10.83, "gamma": 90.0}}}, "ground_state": {"method": "r²SCAN+rVV10", "program": "dft", "energy_above_hull_meV_per_atom": 23, "magnetic_order": "none"}, "notes_on_the_results": {"notes": ["Another cut of this face gives 0.59 J/m², as the mean of its two sides.", "Another cut of this face gives 0.65 J/m²."]}, "run_times": {"this_property": ["The learned potential PET-OMat, first guess at the structure, which DFT may not use (19 atoms): 9 s on 4 vCPUs (Intel Xeon).", "The learned potential PET-OMat, screening and relaxations of candidate slabs, 4 runs: from 85 s to 4.7 min (both of those: at most 112 atoms, 1 face) on 16 vCPUs, summing to 14 min.", "r²SCAN+rVV10 relaxation in a fixed cell, 6 runs (cell with vacuum): from 46 s (38 atoms, 16 k-points, 4 steps) to 5.7 min (76 atoms, 12 k-points, 7 steps) on 16 vCPUs, summing to 16 min.", "r²SCAN+rVV10 relaxation in a fixed cell (57 atoms, 12 k-points, cell with vacuum, 11 steps): 15 s on one H100 GPU.", "r²SCAN+rVV10 single point, 3 runs: from 5 s (38 atoms, 36 k-points, cell with vacuum) to 10 s (76 atoms, 24 k-points, cell with vacuum) on one H100 GPU, summing to 22 s.", "r²SCAN+rVV10 single point, 4 runs: from 3.2 min (19 atoms, 324 k-points) to 7.4 min (19 atoms, 360 k-points) on 4 vCPUs (Intel Xeon), summing to 20 min.", "r²SCAN+rVV10 single point, 4 runs (cell with vacuum): from 1.7 min (57 atoms, 24 k-points) to 2.9 min (38 atoms, 25 k-points) on 16 vCPUs, summing to 8.5 min.", "Together these used 11 vCPU-hours and 37 s of an H100.", "These runs were for 7 cuts of its faces together."]}}